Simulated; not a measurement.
{"formula": "K3CeCr2O8", "space_group": "Cm", "property": "magnetic ground state among collinear orders", "method": {"name": "r²SCAN+U (U = 1 eV on Ce and 1 eV on Cr)", "program": "dft", "known_error": "On oxides and halides with a U in our tests, it told rightly whether a magnet has a net moment or is an antiferromagnet in 158 of 184, missed measured ordered moments by 0.3 μB on average, and gave an order to 10 of 11 that really have none."}, "notes": ["The moments are spins alone, and a site's is that within a sphere whose radius is about 0.4 of its atom's shortest bond.", "A label such as Cr2 counts that element's sites, in the structure's order.", "With a U, an order of the d orbitals can distort a crystal far more than it really does."], "caution": "Some of these results are doubtful; see the notes after them.", "structure": {"cell": {"a": 10.28, "b": 5.935, "c": 7.549, "beta": 90.59}, "sites": [["K", "2a", 0, 0, 0], ["K", "2a", 0.3121, 0, 0.6789], ["K", "2a", 0.6439, 0, 0.3248], ["Ce", "2a", 0.9771, 0, 0.4937], ["Cr", "2a", 0.3085, 0, 0.2316], ["Cr", "2a", 0.6433, 0, 0.7728], ["O", "2a", 0.155, 0, 0.3426], ["O", "2a", 0.287, 0, 0.0154], ["O", "2a", 0.6201, 0, 0.9846], ["O", "2a", 0.7985, 0, 0.6945], ["O", "4b", 0.065, 0.2677, 0.681], ["O", "4b", 0.3903, 0.2409, 0.3235]], "relaxed_in": "r²SCAN+U (U = 1 eV on Ce and 1 eV on Cr)", "starting_structure": "a calculated one from the Alexandria database"}, "values": {"magnetic_order": "ferromagnetic", "kind_of_order_is_decided_in_this_method": false, "net_moment_μB_per_formula_unit": 3.0, "magnetisation_T": 0.15, "site_moments_μB": {"Ce": 0.26, "Cr2": 0.74, "Cr1": 1.32, "O3": -0.05, "O2": -0.04}, "list_of_orders": [{"order": "parallel spins", "energy_meV_per_magnetic_atom": 0}, {"order": "spins opposed in all of the Cr1–Cr2 pairs at 4.85 Å, all at 4.91 Å and none at 5.31 Å", "energy_meV_per_magnetic_atom": 1.0}, {"order": "spins opposed in 1/4 of the Cr1–Cr2 pairs at 4.85 Å, none at 4.91 Å and half at 5.31 Å", "energy_meV_per_magnetic_atom": 4.9}, {"order": "spins opposed in half of the Cr1–Cr2 pairs at 4.85 Å, all at 4.91 Å and all at 5.31 Å", "energy_meV_per_magnetic_atom": 7.0}]}, "ground_state": {"method": "r²SCAN+U", "program": "dft", "energy_above_hull_meV_per_atom": 102}, "notes_on_the_results": {"notes": ["By their coarse meshes of k-points, the list's energies can be several meV off.", "The crystal's relaxation began in space group P-3m1 with 14 atoms in the primitive cell, and didn't keep that symmetry.", "The magnetic order is undecided, since the lowest states are too close to rank with confidence. One of them has opposed spins and no net moment, and the values are for another.", "This is the lowest state found from 19 collinear starts. The list's distances and energies, per Cr, are from rougher runs with fewer k-points, on the structure relaxed from parallel spins. With the full k-points, and relaxed only where that promised a gain, the best other state lies 1.0 meV per Cr higher. The list leaves out further states, from +7.0 up.", "The electrons with a U may settle in several states, and this is the lowest that a search found in this cell. The orbitals with a U have less symmetry than the starting structure, and the atoms were free to follow.", "In our tests on oxides of tetravalent or pentavalent Cr, so narrow a gap in r²SCAN with a U was typically a quarter of HSE06's. So it may be several times too narrow, though the only one that we could set against measurement was too wide."]}}